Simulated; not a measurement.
{"formula": "Ba2Rh3InSn4", "space_group": "P-4m2", "property": "orbital make-up of the electronic states", "method": {"name": "r²SCAN, with Löwdin's projections of the states", "program": "our DFT code", "known_error": "In our tests on 61 crystals, our DFT code and VASP agreed within 0.05 eV on a centre and 1 point on a share nine times in ten, but another choice of orbitals often changes a share by 10 to 60% of itself, and typically moves a centre by 0.1 eV, or by 0.3 for an early metal's d and 0.7 for a metal's p."}, "notes": ["Our DFT code projects the states on free atoms' orbitals, made orthogonal by Löwdin's method, and our own script averages over energy, so counts and shares are approximate.", "A shell's centre is the mean energy of the middle 80% of its filled states, over all its element's atoms, and its marks are the means around their 10% and 90% points. Its count includes its share of the bonds, so a formally empty shell has one too.", "Energies are from the Fermi level, and states are counted down to −12 eV, or −17 for Ba 5p, In 5s, In 5p, Sn 5s and Sn 5p. A shell may have gaps between its marks, so its centre is a mean and needn't be a level. Weight in a distant band can pull a mark far out, and the centre too.", "Densities of states are of both spins, and are converged to about 5%, except beside narrow peaks and in dips. Those at the Fermi level are averaged over about 0.1 eV, so beside a steep edge they take in its tail.", "The rest of the states lies in shells that aren't named, such as most elements' outer s, or in no orbital, as between the atoms. Most metals' empty p shells aren't projected on, so their neighbours' counts and shares take in part of that weight.", "The empty d shell of Ba is projected on for the shares, and not for the counts.", "The d shell of Ba is wide enough to take in part of the neighbours' states, so its weight at the Fermi level can be too high.", "These states are calculated without spin–orbit coupling, which would split Ba 5p, In 5p and Sn 5p."], "structure": {"cell": {"a": 4.686, "c": 11.242}, "sites": [["Ba", "2g", 0, 0.5, 0.2543], ["Rh", "1a", 0, 0, 0], ["Rh", "2g", 0, 0.5, 0.6174], ["In", "1b", 0.5, 0.5, 0], ["Sn", "1c", 0.5, 0.5, 0.5], ["Sn", "1d", 0, 0, 0.5], ["Sn", "2g", 0, 0.5, 0.8561]], "relaxed_in": "r²SCAN", "starting_structure": "a calculated one from the Alexandria database"}, "values": {"filled_shells": {"Ba 5p": {"electrons_per_atom": 6.0, "centre_eV": -13.34, "lower_mark_eV": -13.5, "upper_mark_eV": -12.4}, "Rh 4d": {"electrons_per_atom": 8.6, "centre_eV": -1.92, "lower_mark_eV": -3.4, "upper_mark_eV": -0.7}, "In 5s": {"electrons_per_atom": 1.1, "centre_eV": -6.2, "lower_mark_eV": -9.0, "upper_mark_eV": -2.2}, "In 5p": {"electrons_per_atom": 2.3, "centre_eV": -3.52, "lower_mark_eV": -8.3, "upper_mark_eV": -0.6}, "Sn 5s": {"electrons_per_atom": 1.4, "centre_eV": -7.47, "lower_mark_eV": -9.0, "upper_mark_eV": -3.2}, "Sn 5p": {"electrons_per_atom": 2.8, "centre_eV": -2.68, "lower_mark_eV": -6.2, "upper_mark_eV": -0.4}}, "states_at_the_fermi_level_per_eV_per_atom": 0.68, "mean_states_per_eV_per_atom_in_ranges_from_the_fermi_level": {"−1.5 to 0 eV": 0.84, "−0.3 to 0 eV": 0.77, "0 to 0.3 eV": 0.57, "0 to 1.5 eV": 0.43}, "shares_at_the_fermi_level_percent": {"Rh 4d": 37, "Sn 5p": 34, "Ba 5d": 17, "In 5p": 4, "Sn 5s": 2, "the rest": 6}, "states_at_the_fermi_level_per_eV_per_atom_of_its_element": {"Ba 5d": 0.59, "Rh 4d": 0.84, "In 5s": 0.03, "In 5p": 0.24, "Sn 5s": 0.038, "Sn 5p": 0.59}}, "ground_state": {"method": "r²SCAN", "program": "our DFT code", "energy_above_hull_meV_per_atom": 96, "magnetic_order": "none"}, "repeats": [{"of": "the analysis of the shells", "report": ["Our own script projected VASP's r²SCAN states of our DFT code's structure on free atoms' orbitals, made orthogonal by Löwdin's method, so counts and shares are approximate.", "Filled states per atom, of the shells that this analysis covers, with their centre, and in brackets their mean energies around the 10% and the 90% mark: Ba 5p, 6.0 electrons at −13.34 eV (−13.48 to −12.45); Rh 4d, 8.5 electrons at −1.92 eV (−3.42 to −0.69); In 5s, 1.1 electrons at −6.19 eV (−8.97 to −2.16); In 5p, 2.2 electrons at −3.57 eV (−8.35 to −0.64); Sn 5s, 1.4 electrons at −7.46 eV (−9.05 to −3.15); Sn 5p, 2.8 electrons at −2.70 eV (−6.30 to −0.42).", "Energies are from the Fermi level, and states are counted down to −12 eV, or −17 for Ba 5p, In 5s, In 5p, Sn 5s and Sn 5p. A shell may have gaps between its marks, and a little weight in a distant band can pull either one far out."]}, {"of": "the analysis of the Fermi level", "report": ["Our own script projected VASP's r²SCAN states of our DFT code's structure on free atoms' orbitals, made orthogonal by Löwdin's method, so counts and shares are approximate.", "States at the Fermi level, per eV and per atom of each element: Ba 5d 0.585, Rh 4d 0.838, In 5s 0.030, In 5p 0.239, Sn 5s 0.038 and Sn 5p 0.583. So the states there are 17% Ba 5d, 37% Rh 4d, 3% In 5p, 2% Sn 5s, 34% Sn 5p and 6% in other orbitals. The d shell of Ba is wide enough to take in part of its neighbours' states, so its share can be too high.", "All the states, of both spins, per eV and atom: 0.686 at the Fermi level. Below it they average 0.767 over 0.3 eV and 0.836 over 1.5 eV, and above it 0.569 and 0.426.", "Within 1.5 eV of the Fermi level, and averaged over about 0.1 eV, that density is highest (1.44) at the lower end of that range. It is lowest (0.30) at +1.45 eV."]}], "notes_on_the_results": {"notes": ["Within 1.5 eV of the Fermi level the density of states, per eV and atom and averaged over about 0.1 eV, is highest (1.43) at the lower end of that range. Within 1.5 eV of the Fermi level it is lowest (0.30) at +1.45 eV."]}, "run_times": {"this_property": ["Our DFT code, r²SCAN single point with density of states, 2 runs (10 atoms, 256 k-points, 1,176-point k-mesh for the density of states): 31 to 56 s each on 16 vCPUs.", "Of these, the runs added for the analysis of the shells (methods run: r²SCAN) used 15 vCPU-minutes.", "Of these, the runs added for the analysis of the Fermi level (methods run: r²SCAN) used 8.3 vCPU-minutes.", "A calculation may also rest on runs that weren't added for it."]}}